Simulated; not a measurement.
{"formula": "LuMnF5", "space_group": "C2/c", "property": "band gap", "method": {"name": "HSE06, without phonons or spin–orbit coupling", "program": "dft"}, "notes": ["Excitations within a partly filled d shell can absorb light far below this gap.", "HSE06 with spin–orbit coupling isn't set up here for magnets.", "Spin–orbit coupling, which is left out, may change this gap.", "Coordinates of k are in the reciprocal axes of the conventional cell.", "The remaining notes are on the crystal's structure and ground state.", "r²SCAN+U can choose the wrong magnetic order, or give one to a crystal that really has none."], "structure": {"cell": {"a": 9.113, "b": 6.632, "c": 8.062, "beta": 116.55}, "sites": [["Lu", "4a", 0, 0, 0], ["Mn", "4e", 0, 0.4755, 0.25], ["F", "4e", 0, 0.1203, 0.25], ["F", "8f", 0.0289, 0.3073, 0.9502], ["F", "8f", 0.2546, 0.0522, 0.6432]], "relaxed_in": "r²SCAN+U (U = 1.7 eV on Mn)", "starting_structure": "a calculated one from the Open Quantum Materials Database"}, "values": {"band_gap_eV": 5.4, "gap_type": "indirect, but nearly direct", "valence_top_at": "zone-boundary point k = (0, 0, 0.5)", "conduction_bottom_at": "Γ", "least_direct_gap_eV": 5.41, "least_direct_gap_at": "Γ", "band_gap_with_spin_orbit_eV": null, "sizes_of_the_largest_moments_within_atomic_spheres_μB": {"Mn": 4.17}}, "ground_state": {"method": "r²SCAN+U", "program": "dft", "energy_above_hull_meV_per_atom": 108, "band_gap_eV": 4.26, "magnetic_order": "antiferromagnetic"}, "notes_on_the_results": {"on_the_method": {"known_error": "We have no test on such salts of divalent manganese, and in our tests on ten ionic halides without moments, to which it gave 4 to 6 eV, HSE06 was 1.1 to 2.6 eV narrower than the measured band gap."}}, "run_times": {"this_property": ["HSE06 single point with band energies (14 atoms, 30 k-points, bands at 4 k-points, spin-polarised): 42 s on 16 vCPUs (Intel Xeon)."]}}